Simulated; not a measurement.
{"formula": "AgCrHfS4", "space_group": "Imma", "property": "relaxed structure and formation energy", "method": {"name": "r²SCAN", "program": "dft", "known_error": "On compounds other than oxides and halides in our tests, it missed measured formation enthalpies by 0.06 eV per atom and volumes by 1.6% on average. Its competing phases and elements may have used any of our builds. Put on one zero, their energies agreed within 0.13 meV per atom in nine of ten, but about one magnetic run in fifty ended in another state."}, "notes": ["A learned potential took the relaxation's first steps, and DFT finished it. No distortion of lower symmetry was looked for, except any that an order of spins or orbitals brings, so the crystal may be unstable against one.", "The values with spin–orbit coupling rest on a further run, with no atom moved and the spins started along c. All the others leave it out.", "The hull is built from a list of measured and predicted phases of these elements, in the same method. Most of those were relaxed by a learned potential and then loosely by DFT, which in a few left the potential's cell as it was.", "In our tests the cohesive energies of 22 transition metals missed by 0.4 eV per atom on average, and a compound carries its elements' errors in proportion.", "A label such as S1 counts that element's sites, in the structure's order.", "The relaxed crystal is itself among the listed phases, one from the Materials Project.", "Its gap is called direct or indirect in the zone of the magnetic cell, which is twice as large as the crystal's primitive cell and folds its bands.", "r²SCAN can choose the wrong magnetic order, or give one to a crystal that really has none."], "caution": "Some of these results are doubtful; see the notes after them.", "structure": {"cell": {"a": 7.363, "b": 7.47, "c": 10.381}, "sites": [["Ag", "4e", 0, 0.25, 0.6371], ["Cr", "4c", 0.25, 0.25, 0.25], ["Hf", "4a", 0, 0, 0], ["S", "8h", 0, 0.0348, 0.2436], ["S", "8i", 0.2352, 0.25, 0.0132]], "relaxed_in": "r²SCAN", "before_relaxation": {"source": "a calculated one from the Materials Project", "space_group": "Imma", "cell": {"a": 7.428, "b": 7.434, "c": 10.429}, "sites": [["Ag", "4e", 0, 0.25, 0.6296], ["Cr", "4c", 0.25, 0.25, 0.25], ["Hf", "4a", 0, 0, 0], ["S", "8h", 0, 0.0339, 0.2429], ["S", "8i", 0.2344, 0.25, 0.016]]}}, "values": {"formation_energy_eV_per_atom": -1.195, "energy_above_hull_meV_per_atom": 3, "cohesive_energy_eV_per_atom": 4.7, "band_gap_eV": 1.05, "gap_is_direct": true, "least_direct_gap_eV": 1.05, "density_g_per_cm3": 5.43, "volume_Å3_per_atom": 20.39, "magnetic_order": "antiferromagnetic", "kind_of_order_is_decided_in_this_method": true, "net_moment_μB_per_formula_unit": 0.0, "formation_energy_with_spin_orbit_eV_per_atom": -1.193, "band_gap_with_spin_orbit_eV": 1.04, "dimensions_of_bonding": 3, "is_polar": false, "nearest_neighbours_Å": {"Cr–S": 2.44, "Ag–S": 2.46, "Hf–S": 2.54}, "neighbours": {"Ag": "4 S (2 at 2.46 and 2 at 2.50 Å) [AgS₄ tetrahedron, angles 103 to 120°]", "Cr": "6 S (4 at 2.44 and 2 at 2.46 Å) [CrS₆ octahedron, angles 82 to 98°]", "Hf": "6 S (2 at 2.54 and 4 at 2.55 Å) [HfS₆ octahedron, angles 83 to 97°]", "S1": "2 Cr at 2.44 Å, 1 Ag at 2.46 Å and 1 Hf at 2.54 Å", "S2": "1 Cr at 2.46 Å, 1 Ag at 2.50 Å and 2 Hf at 2.55 Å"}, "shortest_distances_of_other_pairs_Å": {"Cr–Cr": 3.68, "Cr–Hf": 3.69, "Hf–Hf": 3.74}, "lowest_mixture_of_other_formulas": [{"formula": "AgCrS2", "space_group": "R-3m", "share_of_atoms": 0.571, "formation_energy_eV_per_atom": -0.744, "structure_is_by_analogy": true}, {"formula": "HfS2", "space_group": "P-3m1", "share_of_atoms": 0.429, "formation_energy_eV_per_atom": -1.804, "structure_is_from": "the Materials Project"}], "energy_above_that_mixture_meV_per_atom": 3}, "notes_on_the_results": {"notes": ["Through its 4 S, Ag shares corners with 6 Cr and 6 Hf. Through its 6 S, Cr shares edges with 2 Cr and 4 Hf, and corners with 6 Ag. Through its 6 S, Hf shares edges with 4 Cr and 2 Hf, and corners with 6 Ag.", "The formation energy is relative to fcc Ag, antiferromagnetic bcc Cr, hcp Hf and orthorhombic S₈.", "The AgCrS₂ in the mixture lies 14 meV per atom below a measured form, which is in space group R3m (COD 1534298).", "Learned potentials relaxed some other structures of this formula and put them higher, and DFT didn't calculate them, so one may still be lower. The nearest is in space group P2/m, and is estimated to lie about 20 meV per atom higher.", "Without a U, the gap in r²SCAN of a compound with moments on an open d shell can be several times too narrow."]}, "run_times": {"relaxation_and_ground_state": ["The learned potential PET-OMat, first guess at the structure, which DFT may not use (14 atoms): 10 s on 4 vCPUs (Intel Xeon).", "r²SCAN single point, 3 runs (14 atoms, spin-polarised): from 15 s (4×4×4 k-mesh, light settings) to 31 s (128 k-points) on 4 vCPUs, summing to 68 s.", "r²SCAN single point, 2 runs (spin-polarised): 9 s (14 atoms, 5×5×5 k-mesh) and 38 s (28 atoms, 32 k-points, light settings) on 16 vCPUs (AMD EPYC).", "r²SCAN single point (28 atoms, 64 k-points, spin-polarised): 3 s on one H100 GPU.", "r²SCAN relaxation (14 atoms, 4×4×4 k-mesh, spin-polarised, 6 steps): 32 s on 4 vCPUs (Intel Xeon 6975P-C).", "r²SCAN single point, 2 runs (14 atoms, 72 k-points, light settings): 7 s and 11 s (spin-polarised) on 4 vCPUs (AMD EPYC).", "r²SCAN single point, 6 runs (spin-polarised, light settings): from 9 s (14 atoms, 72 k-points) to 30 s (56 atoms, 16 k-points) on 16 vCPUs (AMD EPYC), summing to 1.7 min.", "r²SCAN single point with band energies (28 atoms, 64 k-points, bands at 42 k-points, spin-polarised): 32 s on 16 vCPUs (AMD EPYC).", "r²SCAN single point with band energies (28 atoms, 64 k-points, bands at 4 k-points, spin-polarised): 67 s on 4 vCPUs (AMD EPYC 9R45).", "r²SCAN single point with band energies (28 atoms, 18 k-points, bands at 13 k-points, spin-polarised): 20 s on 16 vCPUs (AMD EPYC).", "r²SCAN+SOC single point with band energies (28 atoms, 18 k-points, bands at 13 k-points): 6.8 min on 16 vCPUs (Intel Xeon).", "Together these used 2.9 vCPU-hours and 3 s of an H100."]}}